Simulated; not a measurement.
{"formula": "CaY2Ir2", "space_group": "P4/mbm", "property": "electric field gradients and quadrupole couplings", "method": {"name": "r²SCAN", "program": "dft", "known_error": "These runs use's own PAW data, which differ from the ground state's."}, "notes": ["The gradients are for atoms at rest. Vzz is the tensor's principal value of largest size. A coupling is the size of eQVzz/h, for the isotope's tabulated quadrupole moment Q (Stone, IAEA, INDC(NDS)-0833, 2021).", "Spin–orbit coupling is left out, which can move the gradients at and beside Ir. In our tests it moved some heavy elements' by next to nothing, and Bi's in Bi₂Se₃ by over half."], "caution": "Some of these results are doubtful; see the notes after them.", "values": {"sites": {"Ca": {"Vzz_1e21_V_per_m2": 4.7, "asymmetry": 0.0, "isotope": "43Ca", "quadrupole_coupling_size_MHz": 4.64, "highest_NQR_line_MHz": 0.995}, "Y": {"Vzz_1e21_V_per_m2": 6.32, "asymmetry": 0.26}, "Ir": {"Vzz_1e21_V_per_m2": -4.69, "asymmetry": 0.59, "Vzz_axis": "at right angles to c (towards a neighbouring Ir)", "isotope": "191Ir", "quadrupole_coupling_size_MHz": 92.5, "highest_NQR_line_MHz": 48.9}}}, "structure": {"cell": {"a": 7.85, "c": 3.693}, "sites": [["Ca", "2a", 0, 0, 0], ["Y", "4h", 0.152, 0.652, 0.5], ["Ir", "4g", 0.3586, 0.8586, 0]], "relaxed_in": "r²SCAN", "starting_structure": "a calculated one from the Alexandria database"}, "ground_state": {"method": "r²SCAN", "program": "dft", "energy_above_hull_meV_per_atom": 80, "magnetic_order": "none"}, "notes_on_the_results": {"notes": ["By Löwdin's projections in the DFT code, Ir's d orbitals hold 8.28 electrons, and dxy + dx²−y² − (dxz + dyz)/2 − dz² is +0.02, with z along the axis of Vzz. These counts move charge from anions to cations, so they compare only between sites with like neighbours, and to about 0.03 electron. A positive imbalance makes Vzz more positive, but uneven p orbitals, which aren't counted, often outweigh it.", "The gradient at Ir is less sure than the known error says.", "At Ca and Y, a coarser mesh of k-points may change the gradient by up to a quarter, or by 0.04 × 10²¹ V/m² where it is small."]}, "run_times": {"this_property": ["r²SCAN single point with electric field gradients (10 atoms, 1,782 k-points): 88 s on 4 vCPUs (Intel Xeon).", "r²SCAN single point with electric field gradients on a coarser k-mesh as a check (10 atoms, 792 k-points): 69 s on 4 vCPUs (Intel Xeon).", "r²SCAN single point (10 atoms, 400 k-points): 23 s on 4 vCPUs (AMD EPYC).", "Together these used 12 vCPU-minutes."]}}